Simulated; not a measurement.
{"formula": "NaRa4CuO4(CO3)2", "space_group": "I-42m", "property": "refractive index and optical absorption", "method": {"name": "r²SCAN by independent particles, moved to HSE06's gap, without excitons, local fields, phonons or spin–orbit coupling", "program": "dft"}, "notes": ["Local fields, which are strong in a molecule or a molecular ion, would lower the index most along its bonds, and can halve the birefringence, though they hardly changed a carbonate's.", "The onsets share the error of HSE06's gap. In our one test on a compound with trivalent Cu, Ag or Au, the mixed-valent AgO, HSE06's gap was a few tenths of an eV narrower than the measured one, though it often overstates other metals' gaps between d levels.", "Coordinates of k are in the reciprocal axes of the conventional cell.", "The remaining notes are on the crystal's structure and ground state.", "Nearly all the compounds of Ra from which the hull is built are copies of like elements' compounds, so a missing competing phase is likelier than usual.", "In our tests on oxides and fluorides of Cu or Ag that is beyond divalent, the gap in r²SCAN was typically 45 to 65% narrower than HSE06's, which may itself be too wide."], "caution": "Some of these results are doubtful; see the notes after them.", "structure": {"cell": {"a": 5.943, "c": 15.809}, "sites": [["Na", "2a", 0, 0, 0], ["Ra", "8h", 0, 0.5, 0.1186], ["Cu", "2b", 0, 0, 0.5], ["C", "4e", 0, 0, 0.2286], ["O", "4e", 0, 0, 0.1462], ["O", "8i", 0.134, 0.134, 0.2676], ["O", "8i", 0.2202, 0.2202, 0.5015]], "relaxed_in": "r²SCAN", "starting_structure": "a guess, made by putting other elements into another crystal's structure, with its cell estimated from like compounds, by learned potentials and a fit to DFT's volumes"}, "values": {"refractive_index_at_long_wavelengths": 1.87, "electronic_permittivity": 3.49, "refractive_index_at_589_nm": 1.92, "refractive_index_at_589_nm_by_polarisation": {"across c": 1.96, "along c": 1.84}, "birefringence_at_long_wavelengths": 0.079, "birefringence_at_589_nm": 0.118, "abbe_number": 20, "onset_of_direct_absorption_at_1_per_μm_eV": 3.3, "onset_above_band_gap_eV": 0.59, "onset_of_direct_absorption_at_10_per_μm_eV": 3.43, "direct_absorption_at_589_nm_per_μm": 0, "efficiency_of_an_ideal_solar_cell_0.5_μm_thick_by_direct_absorption_percent": 1.8}, "ground_state": {"method": "r²SCAN", "program": "dft", "energy_above_hull_meV_per_atom": 0, "magnetic_order": "none"}, "notes_on_the_results": {"notes": ["The shift to HSE06's gap, of 1.30 eV, is probably set by d or f levels. It would then be false for the other transitions, and this spectrum far from the real one.", "Every transition is moved up by 1.30 eV, which makes the least direct gap 3.28 eV, as in HSE06. The band gap in HSE06 is 2.70 eV, and without phonons nothing is absorbed between the two.", "The transition across r²SCAN's least direct gap, at the zone-boundary point k = (0.5, 0.5, 0), is forbidden or nearly so: its Kane energy 2|p|²/m is under 0.01 eV. The first transition at that point whose mean Kane energy is 1 eV or more lies 1.66 eV higher.", "Some polarisation reaches 1 per μm at 3.29 eV, and at 4.31 eV all of them do, a spread of 1.02 eV. By axis, it is first reached at 3.29 eV across c and 4.31 eV along c. In between, the strongest absorption falls back to 1.1 per μm, at 4.31 eV.", "Up to 10 eV, the mean ε₂, smoothed by 0.1 eV, has peaks of 1.6 at 3.8 eV, 2.1 at 5.4 eV, 1.4 at 7.2 eV and 5.6 at 9.2 eV.", "Sunlight (AM1.5G) offers 4.0 mA/cm² above the band gap of 2.70 eV, of which a film 500 nm thick on a mirror, with no reflection at its front, absorbs 0.8 by direct transitions. With only the radiative loss of a perfect absorber with that gap, a film's efficiency would be 1.8%. With so indirect a gap a real film also absorbs with a phonon's help, as silicon does, and could be far more efficient.", "If this gap lies between the filled and the empty d levels of Cu, HSE06 may overstate it, since in pyrite it sets such levels over 1 eV farther apart than GW does (Zhang and Jiang, 2021, Front. Chem. 9, 747972). The onsets would then be too high, and the index too low.", "In hindsight, the test on AgO probably shows no error of HSE06's."], "on_the_method": {"known_error": "In our test on pyrite, in which so large a shift was set by d levels, this method put the edge of absorption over 1 eV too high."}}, "run_times": {"this_property": ["HSE06 single point with band energies (18 atoms, 75 k-points, bands at 4 k-points): 51 s on 32 vCPUs (Intel Xeon).", "r²SCAN single point with independent-particle optics, 2 runs (18 atoms, 75 k-points): 63 s (1 k-point for the optics, 47 empty bands) and 8.7 min (78 empty bands, k·p interpolation between the k-points) on 4 vCPUs (Intel Xeon).", "Together these used 66 vCPU-minutes."]}}